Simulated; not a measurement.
{"formula": "TiAt2Br", "space_group": "Amm2", "property": "refractive index and optical absorption", "method": {"name": "r²SCAN+rVV10 by independent particles, moved to HSE06's gap, without excitons, local fields, phonons or spin–orbit coupling", "program": "dft", "known_error": "In our tests on 54 crystals with direct gaps over 1.2 eV, it missed the refractive index measured below the gap by 3% on average, while Abbe numbers were about a quarter too high, and absorption near the edge was often only half the measured."}, "notes": ["The onsets share the error of HSE06's gap. We have no test on such crystals, and in our tests on other compounds of early transition metals HSE06 was usually wider than the measured gap, mostly an edge of absorption, by 0.4 to 1.0 eV.", "Coordinates of k are in the reciprocal axes of the conventional cell.", "The remaining notes are on the crystal's structure and ground state.", "Nearly all the compounds of At from which the hull is built are copies of like elements' compounds, so a missing competing phase is likelier than usual.", "Spin–orbit coupling, left out unless a result names it, is strong in At. In our r²SCAN tests it raised four astatides' formation energies by 0.2 eV per At atom, lowered KAtF₄'s by as much, and narrowed the astatides' gaps by up to 0.9 eV."], "caution": "Some of these results are doubtful; see the notes after them.", "structure": {"cell": {"a": 6.387, "b": 12.259, "c": 7.268}, "sites": [["Ti", "4c", 0.2828, 0, 0], ["At", "2a", 0, 0, 0.3204], ["At", "2b", 0.5, 0, 0.6623], ["At", "4d", 0, 0.1652, 0.8516], ["Br", "4e", 0.5, 0.149, 0.1496]], "relaxed_in": "r²SCAN+rVV10", "starting_structure": "a guess, made by putting other elements into another crystal's structure, with its cell estimated from like compounds, by learned potentials and a fit to DFT's volumes"}, "values": {"refractive_index_at_long_wavelengths": 2.56, "electronic_permittivity": 6.54, "refractive_index_at_589_nm": 2.94, "refractive_index_at_589_nm_by_polarisation": {"along a": 3.44, "along b": 2.6, "along c": 2.72}, "birefringence_at_long_wavelengths": 0.492, "birefringence_at_589_nm": 0.844, "abbe_number": null, "onset_of_direct_absorption_at_1_per_μm_eV": 1.61, "onset_above_band_gap_eV": 0.15, "onset_of_direct_absorption_at_10_per_μm_eV": 2.46, "direct_absorption_at_589_nm_per_μm": 1.9, "efficiency_of_an_ideal_solar_cell_0.5_μm_thick_by_direct_absorption_percent": 25.3}, "ground_state": {"method": "r²SCAN+rVV10", "program": "dft", "energy_above_hull_meV_per_atom": 23, "magnetic_order": "none"}, "notes_on_the_results": {"notes": ["Every transition is moved up by 1.03 eV, which makes the least direct gap 1.50 eV, as in HSE06. The band gap in HSE06 is 1.46 eV, and without phonons nothing is absorbed between the two.", "The transition across r²SCAN+rVV10's least direct gap, at the zone-boundary point k = (0.5, 0.5, 0.5), is forbidden or nearly so: its Kane energy 2|p|²/m is under 0.01 eV. The first transition at that point whose mean Kane energy is 1 eV or more lies 2.20 eV higher.", "Some polarisation reaches 1 per μm at 1.56 eV, and at 1.72 eV all of them do, a spread of 0.16 eV. By axis, it is first reached at 1.72 eV along a, 1.56 eV along b and 1.60 eV along c.", "Up to 8 eV, the mean ε₂, smoothed by 0.1 eV, has peaks of 0.79 at 1.9 eV, 8.0 at 2.6 eV, 6.0 at 4.3 eV and 4.6 at 5.6 eV.", "Light of 589 nm lies above the direct gap, so the index there is the real part of a complex one, which we haven't tested and which can change fast with the wavelength. The mean index rises by 0.4750 from 656 to 486 nm, for an Abbe number of 4.1, which doesn't count, since the crystal absorbs at or near those wavelengths.", "Sunlight (AM1.5G) offers 30.5 mA/cm² above the band gap of 1.46 eV, of which a film 500 nm thick on a mirror, with no reflection at its front, absorbs 23.8. With only the radiative loss of a perfect absorber with that gap, a film's efficiency would be 25.3%. That is as uncertain as the absorption near the edge.", "The shift exceeds the gap that it corrects, so the strength of the absorption near the edge is uncertain. Local fields would lower the index and the absorption most for light polarised perpendicular to its chains. If p, d or f levels of At form a band edge, spin–orbit coupling mixes them, which can brighten a weak or forbidden transition, though not one that parity forbids, and can shrink the spread between polarisations.", "Spin–orbit coupling, which is left out, narrows the least direct gap by 0.07 eV, and may move the onsets by as much.", "The remaining notes are on the crystal's structure and ground state.", "In r²SCAN+rVV10, a gap as narrow as this crystal's is often half the real one, or less."]}, "run_times": {"this_property": ["HSE06 single point with band energies (8 atoms, 64 k-points, bands at 4 k-points): 63 s on 16 vCPUs (Intel Xeon).", "r²SCAN+rVV10 single point with independent-particle optics, 2 runs (8 atoms, 120 k-points): 91 s (1 k-point for the optics, 22 empty bands) and 23 min (59 empty bands, k·p interpolation between the k-points) on 4 vCPUs (Intel Xeon).", "Together these used 1.9 vCPU-hours."]}}